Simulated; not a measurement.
{"material": "amorphous SiO₂/largely crystalline HfO₂ with an oxide layer of 75% V and 25% Ta", "family": "dipole layers between amorphous silica and largely crystalline hafnia", "design": {"dopant": "Ta", "codopant": "V", "share": 75}, "added_cations_1e14_per_cm2": {"Ta": 1.81, "V": 5.44}, "method": "Learned potentials made this structure. NEP89 quenched the two films, and PET-MAD relaxed them, and then, with every mass set to 25 u, melted the middle of the stack at 5000 K, held it at 3200 K for 4.5 ps, cooled it to 1400 K in 9 ps and then to 100 K, and relaxed it. r²SCAN at 500 eV (PAW, Γ point, dipole correction) then relaxed it for up to 12 steps, towards 0.12 eV/Å. Atoms tagged 0 stayed where the potentials put them, and those tagged 2 moved as one body. The undoped stacks' and crystalline oxides' values were calculated beforehand in the DFT code, with the same PAW files. A threshold shift is the vacuum step of a blank, which is the same stack with a layer of HfO₂, less this stack's.", "check_against_measurements": "This method missed its check: for six elements, differences between mean shifts were 0.32 V off, where 0.25 was allowed and predicting no change gives 0.44. That supports a large change's direction, and not its size. The other quantities are unchecked. No measured shift was compared for V.", "limits": "There is no silicon channel, gate metal or fixed charge, and the layer was put at the interface by hand. The potentials have no explicit long-range electrostatics. PET-MAD's energies favour large dipoles more than r²SCAN's do, so it probably exaggerates differences between layers. The slab's free faces can set its gap. The melt's height is fixed by an assumed volume for each oxide, which the added thickness mostly repeats.", "note": "This is one small glass. Its step scatters from glass to glass by 0.6 to 1.2 V, depending on the layer, so only the mean of many is a prediction. A state's shares are as the DFT code divides it among the atoms, and another division would give other shares.", "zero_of_the_shifts": "The blank only adds HfO₂ to HfO₂, which should shift nothing, yet its vacuum step lies 0.26 ± 0.05 V from that of the stack with no layer, for an unknown cause. So the zero of these shifts is unsure by about that much, and those from the blank were mostly more negative than the measured ones.", "threshold_shift_of_all_cells_V": {"mean": -0.383, "standard_error": 0.068, "cells": 124, "mean_from_the_stack_with_no_layer": -0.123}, "r2SCAN": {"vacuum_step_hafnia_less_silica_eV": -1.387, "slab_gap_eV": 1.882, "highest_filled_state_shares": {"O": 0.95, "Si": 0.0, "Hf": 0.04, "Ta": 0.0, "V": 0.01}, "lowest_empty_state_shares": {"O": 0.23, "Si": 0.0, "Hf": 0.01, "Ta": 0.01, "V": 0.75}, "threshold_shift_V": 0.097, "largest_force_left_eV_per_angstrom": 0.086, "dopants": {"Ta": {"effective_coordination_number": 5.17, "oxygen_bond_angstrom": 1.96, "share_of_its_oxygens_on_Si": 0.09, "share_of_its_oxygens_on_Hf": 0.64}, "V": {"effective_coordination_number": 3.8, "oxygen_bond_angstrom": 1.734, "share_of_its_oxygens_on_Si": 0.04, "share_of_its_oxygens_on_Hf": 0.52}}, "Si_O_Si_bridges": 47, "oxygens_on_one_Si": 2, "O_O_bonds": 0}, "structure_from_the_learned_potentials": {"cell_angstrom": [10.5, 10.5, 30.0], "elements": "O O O Si O Si Si Si Si O O O Si O O Si O O Si O Si O O Si O Si O Si O Si O O O O O Si O O Si O Si O O O O O O Si O O O O O O O Si O Si Si Si Si O Si O O O O O Si O O O O Hf O Hf Hf O O O O O O O O O Hf Hf O O O Hf O Hf O O O O Hf O Hf O O O Hf O Hf Hf O O O O Hf Hf Hf O Hf Hf O Hf O O O Hf Hf Hf O O O Hf O Hf O O O O O O O O Hf O O O Ta O O O O O Ta O V O O V O O O O O O O V V V O O O V O O", "tags": "1010011110010111110000110000100011111101010100100001000111101011010101002212212212222111212111222221221121112122122111121111221212211121211112221111111111111111111111111111", "positions_angstrom": [[2.788, 5.111, 10.234], [8.64, 5.703, 7.598], [2.233, 9.765, 9.225], [5.654, 4.928, 6.789], [6.681, 10.021, 8.898], [5.92, 0.929, 9.187], [0.87, 4.094, 12.92], [2.638, 6.207, 11.436], [1.528, 4.768, 9.284], [6.353, 4.644, 8.235], [8.553, 8.902, 7.48], [1.487, 2.724, 12.321], [1.719, 0.686, 8.579], [8.629, 3.902, 15.115], [9.103, 6.329, 11.467], [9.171, 10.359, 11.475], [4.574, 0.519, 10.01], [0.144, 0.407, 11.854], [2.967, 1.622, 6.01], [2.766, 3.223, 5.699], [8.082, 9.222, 8.978], [2.188, 3.916, 8.068], [7.972, 7.808, 9.704], [1.44, 1.324, 11.499], [8.873, 7.211, 5.451], [7.969, 4.474, 8.445], [9.904, 9.843, 5.439], [2.728, 4.519, 6.653], [9.794, 4.121, 12.461], [0.227, 0.651, 5.98], [0.451, 7.987, 6.821], [4.494, 1.259, 5.517], [6.864, 3.184, 12.788], [9.076, 10.199, 9.844], [8.261, 4.39, 10.027], [2.881, 8.291, 9.446], [1.43, 1.612, 9.882], [6.537, 7.382, 11.725], [8.563, 2.838, 6.057], [2.792, 0.549, 11.936], [8.208, 5.837, 6.028], [6.675, 1.962, 10.22], [2.876, 1.287, 7.604], [5.386, 1.188, 12.391], [8.455, 3.114, 7.671], [5.592, 3.574, 5.923], [1.636, 5.472, 12.478], [9.53, 8.482, 6.267], [0.432, 0.506, 7.596], [6.58, 5.996, 5.98], [1.726, 0.815, 5.318], [2.069, 7.561, 10.687], [4.114, 5.325, 6.914], [0.811, 6.047, 8.607], [7.326, 1.817, 5.642], [8.098, 7.579, 11.305], [4.706, 9.241, 12.123], [4.332, 0.231, 11.611], [4.992, 7.804, 11.428], [1.43, 6.865, 7.355], [6.779, 1.832, 11.854], [1.761, 5.754, 6.204], [9.473, 4.815, 11.022], [0.284, 4.279, 10.19], [8.563, 4.352, 5.372], [4.118, 6.555, 12.008], [5.712, 1.647, 7.756], [4.458, 8.089, 9.885], [5.797, 2.002, 6.185], [8.778, 8.872, 12.029], [2.737, 7.598, 7.985], [9.898, 2.016, 5.676], [8.21, 2.969, 22.869], [9.684, 9.968, 24.253], [0.071, 2.699, 16.603], [9.686, 2.968, 24.253], [1.847, 8.218, 23.15], [6.636, 8.238, 21.065], [0.48, 4.716, 24.621], [2.96, 6.468, 22.865], [4.418, 6.611, 15.58], [5.681, 6.47, 22.672], [8.539, 1.219, 24.682], [3.288, 4.718, 24.68], [8.208, 6.471, 22.869], [1.558, 9.903, 18.866], [5.494, 2.936, 20.54], [1.153, 8.136, 17.675], [0.479, 8.218, 24.624], [4.971, 3.351, 15.382], [5.68, 9.968, 22.672], [5.822, 10.09, 20.604], [9.529, 8.429, 20.272], [0.221, 6.466, 20.56], [0.433, 2.967, 22.665], [5.728, 1.218, 24.628], [2.962, 2.968, 22.865], [8.539, 8.22, 24.682], [4.434, 2.967, 24.255], [4.503, 4.909, 20.598], [7.097, 1.219, 23.157], [3.286, 1.219, 24.679], [7.116, 2.264, 15.859], [1.449, 6.791, 16.086], [7.099, 4.719, 23.155], [9.774, 8.578, 17.562], [7.985, 4.772, 19.284], [0.436, 9.81, 20.572], [0.431, 9.967, 22.666], [6.969, 4.447, 20.963], [0.431, 6.468, 22.667], [8.54, 4.721, 24.681], [8.189, 8.089, 18.672], [7.095, 8.219, 23.159], [1.849, 4.716, 23.15], [8.703, 0.988, 17.452], [2.805, 4.745, 19.196], [2.891, 1.225, 19.354], [9.937, 5.25, 16.849], [4.431, 9.968, 24.256], [6.904, 1.283, 21.067], [2.1, 4.351, 17.172], [1.73, 4.934, 20.958], [5.243, 2.278, 17.119], [1.848, 1.218, 23.149], [9.684, 6.468, 24.253], [2.814, 8.856, 16.497], [5.728, 4.717, 24.626], [1.515, 1.126, 21.021], [4.432, 6.467, 24.256], [5.683, 2.967, 22.671], [4.496, 9.7, 17.315], [1.476, 8.16, 21.113], [4.14, 3.051, 18.913], [3.286, 8.218, 24.678], [1.597, 2.924, 19.259], [0.479, 1.219, 24.621], [4.311, 1.317, 20.83], [6.688, 5.493, 15.167], [7.383, 10.019, 19.174], [0.053, 2.836, 20.511], [2.959, 9.968, 22.866], [8.208, 9.969, 22.869], [5.727, 8.218, 24.631], [6.656, 3.668, 14.63], [9.135, 6.362, 19.161], [4.202, 7.476, 20.405], [5.727, 8.114, 17.455], [7.775, 6.813, 16.969], [2.604, 7.878, 13.852], [5.666, 6.212, 17.093], [9.374, 1.19, 14.76], [8.147, 1.223, 19.021], [1.043, 4.138, 14.534], [5.767, 0.431, 16.62], [8.552, 5.78, 15.74], [3.503, 1.134, 17.408], [6.515, 6.483, 19.251], [4.341, 9.943, 19.259], [1.447, 6.565, 18.899], [9.544, 0.926, 20.191], [9.194, 6.671, 14.624], [8.086, 0.907, 12.086], [0.742, 4.258, 16.253], [8.975, 2.126, 15.943], [5.411, 6.519, 20.699], [6.532, 2.098, 18.813], [4.154, 5.794, 18.065], [9.697, 4.64, 20.745], [2.88, 7.422, 15.344], [8.919, 2.957, 19.102], [6.583, 4.484, 17.684]]}, "structure_after_r2SCAN": {"cell_angstrom": [10.5, 10.5, 30.0], "elements": "O O O Si O Si Si Si Si O O O Si O O Si O O Si O Si O O Si O Si O Si O Si O O O O O Si O O Si O Si O O O O O O Si O O O O O O O Si O Si Si Si Si O Si O O O O O Si O O O O Hf O Hf Hf O O O O O O O O O Hf Hf O O O Hf O Hf O O O O Hf O Hf O O O Hf O Hf Hf O O O O Hf Hf Hf O Hf Hf O Hf O O O Hf Hf Hf O O O Hf O Hf O O O O O O O O Hf O O O Ta O O O O O Ta O V O O V O O O O O O O V V V O O O V O O", "tags": "1010011110010111110000110000100011111101010100100001000111101011010101002212212212222111212111222221221121112122122111121111221212211121211112221111111111111111111111111111", "positions_angstrom": [[2.784, 5.112, 10.225], [8.64, 5.703, 7.598], [2.226, 9.761, 9.224], [5.654, 4.928, 6.789], [6.681, 10.021, 8.898], [5.908, 0.918, 9.176], [0.871, 4.065, 12.885], [2.634, 6.202, 11.43], [1.527, 4.766, 9.276], [6.353, 4.644, 8.235], [8.553, 8.902, 7.48], [1.503, 2.707, 12.285], [1.719, 0.686, 8.579], [8.582, 3.73, 15.097], [9.112, 6.318, 11.455], [9.178, 10.339, 11.468], [4.566, 0.498, 10.001], [0.146, 0.394, 11.855], [2.967, 1.622, 6.01], [2.766, 3.223, 5.699], [8.082, 9.222, 8.978], [2.188, 3.916, 8.068], [7.971, 7.809, 9.705], [1.445, 1.299, 11.49], [8.873, 7.211, 5.451], [7.969, 4.474, 8.445], [9.904, 9.843, 5.439], [2.728, 4.519, 6.653], [9.794, 4.097, 12.44], [0.227, 0.651, 5.98], [0.451, 7.987, 6.821], [4.494, 1.259, 5.517], [6.864, 3.145, 12.746], [9.087, 10.185, 9.841], [8.256, 4.38, 10.024], [2.884, 8.291, 9.441], [1.429, 1.604, 9.881], [6.543, 7.367, 11.719], [8.563, 2.838, 6.057], [2.791, 0.517, 11.93], [8.208, 5.837, 6.028], [6.662, 1.952, 10.203], [2.876, 1.287, 7.604], [5.39, 1.151, 12.382], [8.455, 3.114, 7.671], [5.592, 3.574, 5.923], [1.64, 5.448, 12.47], [9.53, 8.482, 6.267], [0.432, 0.506, 7.596], [6.58, 5.996, 5.98], [1.726, 0.815, 5.318], [2.075, 7.561, 10.686], [4.114, 5.325, 6.914], [0.811, 6.047, 8.607], [7.326, 1.817, 5.642], [8.105, 7.568, 11.3], [4.7, 9.214, 12.109], [4.33, 0.206, 11.598], [4.999, 7.783, 11.41], [1.43, 6.865, 7.355], [6.773, 1.796, 11.823], [1.761, 5.754, 6.204], [9.471, 4.803, 11.009], [0.282, 4.276, 10.179], [8.563, 4.352, 5.372], [4.121, 6.538, 11.985], [5.712, 1.647, 7.756], [4.462, 8.078, 9.87], [5.797, 2.002, 6.185], [8.787, 8.855, 12.029], [2.737, 7.598, 7.985], [9.898, 2.016, 5.676], [8.088, 2.687, 22.792], [9.562, 9.686, 24.176], [0.003, 2.52, 16.522], [9.563, 2.686, 24.176], [1.724, 7.936, 23.073], [6.547, 7.952, 20.973], [0.358, 4.434, 24.544], [2.837, 6.186, 22.788], [4.403, 6.5, 15.523], [5.558, 6.188, 22.595], [8.416, 0.938, 24.605], [3.165, 4.436, 24.603], [8.086, 6.19, 22.792], [1.509, 9.656, 18.813], [5.401, 2.664, 20.469], [1.113, 7.896, 17.614], [0.357, 7.937, 24.547], [4.94, 3.176, 15.343], [5.557, 9.687, 22.595], [5.74, 9.809, 20.523], [9.425, 8.172, 20.247], [0.124, 6.212, 20.482], [0.311, 2.686, 22.588], [5.606, 0.936, 24.552], [2.84, 2.687, 22.788], [8.417, 7.939, 24.605], [4.311, 2.685, 24.178], [4.412, 4.664, 20.534], [6.975, 0.938, 23.08], [3.164, 0.937, 24.602], [7.091, 2.064, 15.8], [1.401, 6.608, 15.996], [6.976, 4.437, 23.078], [9.733, 8.332, 17.56], [7.909, 4.509, 19.231], [0.346, 9.549, 20.503], [0.308, 9.685, 22.589], [6.874, 4.159, 20.888], [0.309, 6.187, 22.59], [8.418, 4.439, 24.604], [8.115, 7.846, 18.625], [6.973, 7.938, 23.082], [1.727, 4.435, 23.073], [8.669, 0.734, 17.379], [2.74, 4.501, 19.125], [2.807, 0.946, 19.262], [9.903, 5.089, 16.79], [4.308, 9.686, 24.179], [6.801, 1.009, 20.988], [2.042, 4.147, 17.118], [1.617, 4.632, 20.871], [5.191, 2.056, 17.038], [1.725, 0.937, 23.072], [9.562, 6.187, 24.176], [2.776, 8.642, 16.453], [5.606, 4.436, 24.549], [1.422, 0.864, 20.941], [4.309, 6.185, 24.179], [5.561, 2.686, 22.594], [4.486, 9.475, 17.207], [1.375, 7.895, 21.031], [4.081, 2.82, 18.833], [3.164, 7.936, 24.601], [1.534, 2.659, 19.161], [0.357, 0.937, 24.544], [4.215, 1.045, 20.739], [6.659, 5.357, 15.086], [7.328, 9.79, 19.109], [-0.004, 2.6, 20.424], [2.836, 9.687, 22.789], [8.086, 9.688, 22.792], [5.605, 7.936, 24.554], [6.636, 3.524, 14.606], [9.049, 6.104, 19.103], [4.117, 7.247, 20.312], [5.747, 7.911, 17.459], [7.746, 6.619, 16.916], [2.578, 7.801, 13.8], [5.619, 6.019, 17.041], [9.321, 1.008, 14.682], [8.085, 0.98, 18.941], [1.029, 4.036, 14.496], [5.734, 0.224, 16.506], [8.512, 5.615, 15.679], [3.472, 0.883, 17.332], [6.435, 6.201, 19.185], [4.308, 9.693, 19.146], [1.375, 6.314, 18.83], [9.468, 0.685, 20.11], [9.176, 6.509, 14.576], [8.078, 0.878, 12.059], [0.682, 4.079, 16.202], [8.917, 1.896, 15.902], [5.314, 6.27, 20.62], [6.481, 1.883, 18.739], [4.104, 5.565, 17.988], [9.596, 4.381, 20.683], [2.832, 7.252, 15.269], [8.872, 2.715, 19.006], [6.544, 4.278, 17.565]]}, "run_times": ["melt and quench of 2 cells with the learned potential PET-MAD, 64 runs (172 atoms): 4,335 to 5,712 s each on 4 vCPUs (AMD EPYC).", "r²SCAN relaxation, 128 runs (172 atoms): 114 to 1,247 s each on 16 vCPUs (AMD EPYC, Intel Xeon).", "HSE06 single point, 4 runs (172 atoms): 740 to 2,369 s each on 16 vCPUs (AMD EPYC, Intel Xeon)."]}